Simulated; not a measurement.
{"formula": "MgCd3S4", "space_group": "P-43m", "property": "infrared spectrum", "method": {"name": "r²SCAN+rVV10, from the harmonic vibrations at Γ and the Born charges, with the response to a field in r²SCAN", "program": "dft", "known_error": "In our tests of r²SCAN on 200 measured infrared and Raman lines of 41 crystals, half of the frequencies were within 1.6% and nine in ten within 7%, soft ones worst, but no intensity was compared with a measurement."}, "notes": ["By symmetry, the optical modes are A1 + E, seen in Raman spectra alone; 4T2, seen in both Raman and infrared spectra; and 2T1, seen in neither.", "The lines are at their harmonic, transverse frequencies. Stability away from Γ wasn't calculated. Intensities are areas, averaged over directions and for a mole of the formula as it's written. A relative one has the largest as 100, and is null where symmetry forbids the line. Only the main shares of the kinetic energy are given. A line with no motion named may still stretch bonds.", "The remaining notes are on the crystal's structure and ground state.", "The gap in r²SCAN+rVV10 is typically 20 to 30% too narrow, by our tests."], "values": {"infrared_active_lines": 4, "strongest_line_cm-1": 251, "its_intensity_km_per_mol": 1347, "total_intensity_km_per_mol": 2382, "highest_polar_longitudinal_frequency_cm-1": 369, "lines": [{"frequency_cm-1": 52, "symmetry": "T1", "relative_intensity": null, "raman_active": false, "kinetic_energy": "Cd 87%"}, {"frequency_cm-1": 74, "symmetry": "T2", "relative_intensity": 0, "raman_active": true, "kinetic_energy": "Cd 65%, S 21%"}, {"frequency_cm-1": 190, "symmetry": "T2", "relative_intensity": 17, "raman_active": true, "kinetic_energy": "Cd 51%, S 30%, Mg 19%"}, {"frequency_cm-1": 251, "symmetry": "T2", "relative_intensity": 100, "raman_active": true, "kinetic_energy": "S 80%, Cd 16%", "motion": "stretches Cd–S"}, {"frequency_cm-1": 277, "symmetry": "T1", "relative_intensity": null, "raman_active": false, "kinetic_energy": "S 87%", "motion": "stretches Cd–S"}, {"frequency_cm-1": 290, "symmetry": "A1", "relative_intensity": null, "raman_active": true, "kinetic_energy": "S 100%"}, {"frequency_cm-1": 292, "symmetry": "E", "relative_intensity": null, "raman_active": true, "kinetic_energy": "S 100%", "motion": "stretches Cd–S"}, {"frequency_cm-1": 339, "symmetry": "T2", "relative_intensity": 59, "raman_active": true, "kinetic_energy": "Mg 58%, S 42%", "motion": "stretches Mg–S"}]}, "structure": {"cell": {"a": 5.798}, "sites": [["Mg", "1a", 0, 0, 0], ["Cd", "3c", 0, 0.5, 0.5], ["S", "4e", 0.2435, 0.2435, 0.2435]], "relaxed_in": "r²SCAN+rVV10", "starting_structure": "a calculated one from the Alexandria database"}, "ground_state": {"method": "r²SCAN+rVV10", "program": "dft", "energy_above_hull_meV_per_atom": 17, "magnetic_order": "none"}, "notes_on_the_results": {"notes": ["The Born charges, as means over directions and each element's atoms, are 1.92 for Mg, 2.14 for Cd and −2.08 for S. A flat surface's strongest phonon polariton, at which the permittivity is −1, lies at 363 cm⁻¹."]}, "run_times": {"this_property": ["r²SCAN+rVV10 finite-difference Γ-point phonons with their ground state (8 atoms, 5×5×5 k-mesh): 48 s on 16 vCPUs (AMD EPYC).", "r²SCAN DFPT permittivity and Born charges with their ground state (8 atoms, 5×5×5 k-mesh, 6×6×6 k-mesh for the field's response in a reduced basis): 1.7 min on 4 vCPUs (AMD EPYC).", "Together these used 19 vCPU-minutes."]}}